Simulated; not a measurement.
{"formula": "Ti6AuZn", "space_group": "Pm-3", "property": "magnetic moments under pressure", "method": {"name": "r²SCAN, from cells of slightly less and more volume with the shape and atoms relaxed, at 0 K", "program": "dft", "known_error": "In our tests of r²SCAN on three strongly magnetic metals, the net moment's fall with pressure was within 12% of the measured one in two of them, but three times too small in YFe₂, and in 29 crystals whose d ln m/d ln V was 1 or more, another meta-GGA found no magnetic order in half, and typically differed by a factor of two in the rest."}, "notes": ["The values leave out spin–orbit coupling."], "caution": "The crystal's structure or ground state is in some doubt; see the notes after the results.", "values": {"log_moment_slope_with_log_volume": 3.83, "hydrostatic_bulk_modulus_GPa": 128}, "structure": {"cell": {"a": 5.07}, "sites": [["Ti", "6f", 0.2502, 0, 0.5], ["Au", "1a", 0, 0, 0], ["Zn", "1b", 0.5, 0.5, 0.5]], "relaxed_in": "r²SCAN", "starting_structure": "a calculated one from the Open Quantum Materials Database"}, "ground_state": {"method": "r²SCAN", "program": "dft", "energy_above_hull_meV_per_atom": 10, "magnetic_order": "antiferromagnetic"}, "notes_on_the_results": {"notes": ["With 2% less and more volume (steps of 0.02 in ln V), and the shape and atoms relaxed, in the same magnetic order, the pressure changes by +2.67 and −2.46 GPa, which is a bulk modulus of 128 GPa.", "The integral of the spin density's size, which is 0.27 μB per atom, changes by −7.67% when squeezed and by +7.66% when stretched, so d ln m/d ln V is 3.83.", "The remaining notes are on the crystal's structure and ground state.", "DFT often gives a metal weak moments that the real one lacks, so this one's may not be real."]}, "run_times": {"this_property": ["r²SCAN relaxation in a fixed cell, 6 runs (16 atoms, 350 k-points, spin-polarised): from 44 s (1 step) to 2.6 min (3 steps) on 16 vCPUs (AMD EPYC), summing to 10 min."]}}